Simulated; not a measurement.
{"formula": "K2TlNpCl6", "space_group": "P2_1/c", "property": "electric field gradients and quadrupole couplings", "method": {"name": "r²SCAN+U (U = 1 eV on Np)", "program": "dft", "known_error": "In our tests on 74 crystals, none a known magnet or with a U, 83 quadrupole couplings lay typically 10% from the measured ones, but small ones can be far off, and in four salts with nearly degenerate d orbitals Fe's Mössbauer splittings were mostly 1.6 to 3 times too large."}, "notes": ["The gradients are for atoms at rest. Vzz is the tensor's principal value of largest size. A coupling is the size of eQVzz/h, for the isotope's tabulated quadrupole moment Q (Stone, IAEA, INDC(NDS)-0833, 2021). A site's number counts its element's sites in the structure's order.", "Spin–orbit coupling is left out, which can move the gradients at and beside Tl and Np. In our tests it moved some heavy elements' by next to nothing, and Bi's in Bi₂Se₃ by over half.", "We haven't compared a gradient at Tl with measurement, so the known error doesn't cover it.", "The gradients are those of the magnetic state, whose order, uneven filling of the orbitals or slight distortion can give a site a gradient or an asymmetry that the structure's symmetry forbids. Where it makes a site's atoms differ, the largest is given. An NQR line leaves out the hyperfine field of that order, which would split it.", "The remaining notes are on the crystal's structure and ground state.", "The ground state's moments on neptunium are the spins alone, without the orbital moments that spin–orbit coupling brings. The real moments on neptunium, and their order, may be quite different, or they may vanish.", "With spin–orbit coupling a gap in r²SCAN+U is usually too narrow, so it needn't be nearer the real one than the gap without.", "r²SCAN+U can choose the wrong magnetic order, or give one to a crystal that really has none."], "caution": "Some of these results are doubtful; see the notes after them.", "values": {"sites": {"K": {"Vzz_1e21_V_per_m2": 1.15, "asymmetry": 0.89, "isotope": "39K", "quadrupole_coupling_size_MHz": 1.68, "highest_NQR_line_MHz": 0.944}, "Tl": {"Vzz_1e21_V_per_m2": -3.7, "asymmetry": 0.43}, "Np": {"Vzz_1e21_V_per_m2": null}, "Cl1": {"Vzz_1e21_V_per_m2": 2.93, "asymmetry": 0.4, "Vzz_axis": "at 15° to its shortest bond (to Np)", "isotope": "35Cl", "quadrupole_coupling_size_MHz": 5.78, "highest_NQR_line_MHz": 2.97}, "Cl2": {"Vzz_1e21_V_per_m2": 3.52, "asymmetry": 0.35, "Vzz_axis": "towards a neighbouring Np", "isotope": "35Cl", "quadrupole_coupling_size_MHz": 6.96, "highest_NQR_line_MHz": 3.55}, "Cl3": {"Vzz_1e21_V_per_m2": 2.89, "asymmetry": 0.6, "Vzz_axis": "at 14° to its shortest bond (to Np)", "isotope": "35Cl", "quadrupole_coupling_size_MHz": 5.71, "highest_NQR_line_MHz": 3.02}}}, "structure": {"cell": {"a": 7.474, "b": 8.164, "c": 12.797, "beta": 122.78}, "sites": [["K", "4e", 0.2078, 0.0824, 0.7423], ["Tl", "2a", 0, 0, 0], ["Np", "2d", 0.5, 0, 0.5], ["Cl", "4e", 0.1411, 0.1744, 0.4374], ["Cl", "4e", 0.2563, 0.7179, 0.4165], ["Cl", "4e", 0.4157, 0.0732, 0.2672]], "relaxed_in": "r²SCAN+U (U = 1 eV on Np)", "starting_structure": "a calculated one from the Alexandria database"}, "ground_state": {"method": "r²SCAN+U", "program": "dft", "energy_above_hull_meV_per_atom": 37, "magnetic_order": "ferromagnetic", "kind_of_order_is_decided_in_this_method": false}, "notes_on_the_results": {"notes": ["In 10²¹ V/m², Vzz comes out as −10.0 (asymmetry 0.68) at Np. That isn't given as a value, since the f shell may be partly filled, and this calculation can't be relied on for which of its orbitals are filled.", "By Löwdin's projections, Cl1's p orbital along the axis of Vzz holds 1.77 electrons, and the two across it 1.88 each on average; Cl2's p orbital along the axis of Vzz holds 1.78 electrons, and the two across it 1.89 each on average; Cl3's p orbital along the axis of Vzz holds 1.79 electrons, and the two across it 1.88 each on average. These counts move charge from anions to cations, so they compare only between sites with like neighbours, and to about 0.03 electron. In our tests an imbalance of under 0.2 electron followed the gradient poorly.", "Where the asymmetry is near 1, Vzz's sign and axis say little.", "The remaining notes are on the crystal's structure and ground state.", "The magnetic order is undecided, since the lowest states are too close to rank with confidence. The spins lie 7.5 Å or more apart and hardly couple, so they would be paramagnetic at all but the lowest temperatures.", "The electrons with a U may settle in several states, and this is the lowest that a search found in this cell."]}, "run_times": {"this_property": ["r²SCAN+U single point with electric field gradients (20 atoms, 60 k-points, spin-polarised): 56 s on 16 vCPUs (Intel Xeon).", "r²SCAN+U single point (20 atoms, 60 k-points, spin-polarised): 84 s on 16 vCPUs (Intel Xeon).", "Together these used 37 vCPU-minutes."]}}